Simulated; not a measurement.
{"formula": "MnRh4Ga5", "space_group": "P4/mmm", "property": "plasma frequency and Fermi velocity", "method": {"name": "r²SCAN", "program": "The DFT code and BoltzTraP2 26.3.1", "known_error": "In our tests on 28 metals, its plasma frequencies missed the measured ones by 13% in the median and were mostly too high, most of all in the magnets Fe and FeSn, at 1.7 and 2.6 times the measured."}, "notes": ["BoltzTraP2 interpolated the bands from 366 irreducible k-points. The sums over the Fermi surface are at 300 K, without spin–orbit coupling. The plasma frequency is Drude's, unscreened. All electrons are taken to have one mean free path λ, which isn't calculated. Correlations that make electrons heavier are left out.", "These are the figures of the magnetic order that is given, and can change much with that order.", "The remaining notes are on the crystal's structure and ground state.", "r²SCAN can give a metal moments that are too large, or that the real one lacks, and can choose the wrong order."], "caution": "The crystal's structure or ground state is in some doubt; see the notes after the results.", "values": {"plasma_frequency_eV": 3.86, "rms_fermi_velocity_1e5_m_per_s": 5.12, "resistivity_times_mean_free_path_1e-16_ohm_m2": 19.6, "lowest_plasma_frequency_eV": 3.7, "highest_plasma_frequency_eV": 3.94, "resistivity_times_mean_free_path_along_best_axis_1e-16_ohm_m2": 18.5, "resistivity_times_mean_free_path_along_worst_axis_1e-16_ohm_m2": 22.5, "spin_polarisation_of_current_percent": 7}, "structure": {"cell": {"a": 2.966, "c": 15.515}, "sites": [["Mn", "1a", 0, 0, 0], ["Rh", "2g", 0, 0, 0.2062], ["Rh", "2g", 0, 0, 0.4025], ["Ga", "1d", 0.5, 0.5, 0.5], ["Ga", "2h", 0.5, 0.5, 0.1048], ["Ga", "2h", 0.5, 0.5, 0.3025]], "relaxed_in": "r²SCAN", "starting_structure": "a calculated one from the Alexandria database"}, "ground_state": {"method": "r²SCAN", "program": "dft", "energy_above_hull_meV_per_atom": 38, "magnetic_order": "ferromagnetic", "kind_of_order_is_decided_in_this_method": false}, "notes_on_the_results": {"notes": ["The plasma frequency is 3.94 eV in the ab plane and 3.70 along c, with a root mean square of 3.86.", "The resistivity times λ is 18.5 × 10⁻¹⁶ Ω m² in the ab plane and 22.5 along c, with a harmonic mean of 19.6.", "The mean plasma frequency is 2.82 eV for the majority spin and 2.63 eV for the minority spin, which add in squares. In these sums the two spins have 0.16 and 0.13 states per eV and atom, with root-mean-square velocities of 5.04 and 5.21 × 10⁵ m/s. With one relaxation time, the current's spin polarisation is 7%, in favour of the majority spin.", "The remaining notes are on the crystal's structure and ground state.", "The magnetic order is undecided, since the lowest states are too close to rank with confidence."]}, "run_times": {"this_property": ["r²SCAN single point with band energies, 5 runs (10 atoms, 676 k-points, spin-polarised): from 15 s (bands at 63 k-points) to 32 s (bands at 366 k-points) on 16 vCPUs (AMD EPYC), summing to 2.0 min.", "BoltzTraP2, band interpolation and Boltzmann transport, 3 runs (10 atoms): from 11 s (17 bands, 63 irreducible k-points) to 17 s (20 bands, 366 irreducible k-points) on 4 vCPUs (AMD EPYC), summing to 40 s.", "Together these used 34 vCPU-minutes."]}}